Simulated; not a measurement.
{"formula": "MgTe", "space_group": "P6_3/mmc", "property": "Seebeck coefficient against doping and temperature", "of": {"carriers": "holes"}, "method": {"name": "Boltzmann equation at a constant relaxation time, on r²SCAN's bands with spin–orbit coupling and without rVV10", "program": "The DFT code and BoltzTraP2 26.3.1"}, "notes": ["BoltzTraP2 interpolated the bands from 116 k-points that symmetry leaves distinct, and misses further points near the edges by about 1 meV.", "Each mass is that of one parabolic band with as many holes and the same conductivity or Seebeck coefficient.", "The values without an axis are for grains of all orientations side by side.", "While one sign of carrier conducts, the coefficient depends on how the relaxation time changes with energy, and not on its length. The second set of values has scattering in proportion to the density of states, which in doped crystals missed measurements by more, nearly always falling short, and sometimes had the wrong sign.", "Doping only moves the Fermi level in the static crystal's bands, which is crude at 10²¹ per cm³. Phonon drag and polarons are left out, and whether the crystal can be so doped or so heated isn't calculated.", "The remaining notes are on the crystal's structure and ground state.", "The gap in r²SCAN+rVV10 is typically 20 to 30% too narrow, by our tests.", "With spin–orbit coupling a gap in r²SCAN+rVV10 is usually too narrow, so it needn't be nearer the real one than the gap without."], "caution": "Some of these results are doubtful; see the notes after them.", "structure": {"cell": {"a": 4.191, "c": 6.839}, "sites": [["Mg", "2a", 0, 0, 0], ["Te", "2c", "1/3", "2/3", 0.25]], "relaxed_in": "r²SCAN+rVV10", "starting_structure": "a calculated one from the Open Quantum Materials Database"}, "values": {"net_doping_per_cm3": [1e+18, 1e+19, 1e+20, 1e+21], "seebeck_coefficient_microvolt_per_K": {"300 K": [480, 287, 128, 41], "600 K": [597, 400, 217, 80], "900 K": [652, 466, 274, 116]}, "seebeck_coefficient_with_scattering_by_density_of_states_microvolt_per_K": {"300 K": [400, 212, 70, 21], "600 K": [517, 322, 148, 42], "900 K": [547, 389, 203, 64]}, "seebeck_coefficient_by_axis_microvolt_per_K": {"a": {"300 K": [530, 337, 171, 46], "600 K": [645, 447, 255, 90], "900 K": [686, 501, 305, 128]}, "c": {"300 K": [462, 268, 102, 32], "600 K": [564, 367, 184, 64], "900 K": [619, 431, 241, 95]}}, "conductivity_over_relaxation_time_1e18_per_ohm_m_s": {"300 K": [0.042, 0.41, 3.5, 28], "600 K": [0.034, 0.34, 3.2, 28], "900 K": [0.031, 0.31, 3.0, 27]}, "conductivity_over_relaxation_time_by_axis_1e18_per_ohm_m_s": {"a": {"300 K": [0.017, 0.17, 1.9, 26], "600 K": [0.021, 0.21, 2.2, 26], "900 K": [0.024, 0.23, 2.4, 26]}, "c": {"300 K": [0.093, 0.89, 6.6, 33], "600 K": [0.061, 0.6, 5.2, 32], "900 K": [0.047, 0.47, 4.3, 30]}}, "undoped_seebeck_coefficient_microvolt_per_K": {"600 K": -491, "900 K": -359}, "undoped_seebeck_coefficient_with_scattering_by_density_of_states_microvolt_per_K": {"600 K": -856, "900 K": -622}, "undoped_seebeck_coefficient_by_axis_microvolt_per_K": {"a": {"600 K": -638, "900 K": -399}, "c": {"600 K": -325, "900 K": -308}}, "undoped_conductivity_over_relaxation_time_1e18_per_ohm_m_s": {"600 K": 7e-05, "900 K": 0.0057}, "undoped_conductivity_over_relaxation_time_by_axis_1e18_per_ohm_m_s": {"a": {"600 K": 5.6e-05, "900 K": 0.0048}, "c": {"600 K": 9.9e-05, "900 K": 0.0076}}, "undoped_carriers_of_each_sign_per_cm3": {"600 K": 560000000000000.0, "900 K": 4.7e+16}, "fermi_level_below_the_valence_band_top_eV": {"300 K": [-0.08, -0.01, 0.07, 0.28], "600 K": [-0.22, -0.1, 0.03, 0.27], "900 K": [-0.39, -0.21, -0.02, 0.25]}, "conductivity_mass_in_electron_masses": {"300 K": [0.67, 0.69, 0.81, 0.99], "600 K": [0.82, 0.83, 0.87, 1.0], "900 K": [0.9, 0.91, 0.93, 1.0]}, "seebeck_mass_in_electron_masses": {"300 K": [0.9, 0.92, 1.1, 1.4], "600 K": [1.1, 1.1, 1.2, 1.4], "900 K": [1.2, 1.2, 1.3, 1.4]}, "highest_power_factor_over_relaxation_time_1e10_W_per_m_K2_s": {"300 K": 6.3, "600 K": 19, "900 K": 36}, "doping_at_that_power_factor_per_cm3": {"300 K": 3e+20, "600 K": 5e+20, "900 K": 9e+20}, "seebeck_coefficient_at_that_power_factor_microvolt_per_K": {"300 K": 79, "600 K": 119, "900 K": 124}, "with_a_coefficient_of_at_least_100_microvolt_per_K": {"highest_power_factor_over_relaxation_time_1e10_W_per_m_K2_s": {"300 K": 6.0}, "doping_at_that_power_factor_per_cm3": {"300 K": 2e+20}, "seebeck_coefficient_at_that_power_factor_microvolt_per_K": {"300 K": 101}}, "gap_of_these_bands_eV": 1.16}, "ground_state": {"method": "r²SCAN+rVV10", "program": "dft", "energy_above_hull_meV_per_atom": 23, "magnetic_order": "none"}, "notes_on_the_results": {"notes": ["The undoped crystal's own electrons and holes change the coefficient by 10 μV/K or more up to 10¹⁸ per cm³ at 900 K, and the second set's often at heavier doping and lower temperature too. Those values hang on the gap, and on giving electrons and holes the same relaxation time. r²SCAN usually makes a gap too narrow. HSE06 gives these bands a gap of 1.24 eV.", "The bands have a gap of 1.16 eV, against a gap of 1.40 eV without spin–orbit coupling.", "Within 0.3 eV of their top, the valence bands have maxima at Γ (one valley) and at Γ (one valley, 0.10 eV lower).", "The undoped values hang on the gap, and the coefficient above all on the assumption that electrons and holes have the same relaxation time. At 600 and 900 K they hold only for a perfect crystal, since a real one's defects can outnumber so few carriers. At 600 K the coefficient can be tens of μV/K off, since the sums count no state over 18 kT from the Fermi level. At 300 K the gap is too wide for the sums to give them.", "The highest power factor is sought among the dopings of 10¹⁷ to 10²¹ per cm³ that give the coefficient the carriers' own sign, and leave the Fermi level within 0.5 eV of the gap. At 300 K its coefficient is under 100 μV/K in size, so the carriers' own conduction of heat would leave a poor thermoelectric.", "The remaining notes are on the crystal's structure and ground state.", "The crystal lies 23 meV per atom above another structure of this formula, a measured one (COD 1538744) in space group P6_3mc."], "on_the_method": {"known_error": "In our only tests with gaps over 1 eV in r²SCAN, on three oxides and TiCoSb, whose gaps reach 2.2 eV, it fell short of all 14 measured coefficients, typically by a third."}}, "run_times": {"this_property": ["r²SCAN single point, 2 runs (4 atoms): 4 s (144 k-points) and 6 s (486 k-points) on 4 vCPUs (AMD EPYC).", "r²SCAN single point with band energies, 2 runs (4 atoms, 144 k-points): 3 s (bands at 21 k-points) and 7 s (bands at 65 k-points) on 4 vCPUs (AMD EPYC).", "r²SCAN+SOC single point with band energies, 3 runs (4 atoms, 144 k-points): from 9 s (bands at 73 k-points) to 11 s (bands at 48 k-points) on 4 vCPUs (AMD EPYC), summing to 29 s.", "BoltzTraP2, band interpolation and Boltzmann transport (4 atoms, 6 bands, 116 irreducible k-points): 5 s on 4 vCPUs (AMD EPYC).", "BoltzTraP2, band interpolation and search for valleys (4 atoms, 6 bands, 116 irreducible k-points): 3 s on 4 vCPUs (AMD EPYC).", "Together these used 3.8 vCPU-minutes."]}}